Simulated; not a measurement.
{"formula": "Ti3Mo2Zn", "space_group": "Cmmm", "property": "plasma frequency and Fermi velocity", "method": {"name": "r²SCAN", "program": "The DFT code and BoltzTraP2 26.3.1", "known_error": "In our tests on 28 metals, its plasma frequencies missed the measured ones by 13% in the median and were mostly too high, most of all in the magnets Fe and FeSn, at 1.7 and 2.6 times the measured."}, "notes": ["BoltzTraP2 interpolated the bands from 360 irreducible k-points. The sums over the Fermi surface are at 300 K, without spin–orbit coupling. The plasma frequency is Drude's, unscreened. All electrons are taken to have one mean free path λ, which isn't calculated. Correlations that make electrons heavier are left out."], "structure": {"cell": {"a": 4.452, "b": 12.963, "c": 3.239}, "sites": [["Ti", "2a", 0, 0, 0], ["Ti", "4i", 0, 0.3254, 0], ["Mo", "4j", 0, 0.1618, 0.5], ["Zn", "2c", 0.5, 0, 0.5]], "relaxed_in": "r²SCAN", "starting_structure": "a calculated one from the Alexandria database"}, "values": {"plasma_frequency_eV": 4.62, "rms_fermi_velocity_1e5_m_per_s": 3.91, "resistivity_times_mean_free_path_1e-16_ohm_m2": 9.57, "lowest_plasma_frequency_eV": 3.86, "highest_plasma_frequency_eV": 5.72, "resistivity_times_mean_free_path_along_best_axis_1e-16_ohm_m2": 6.21, "resistivity_times_mean_free_path_along_worst_axis_1e-16_ohm_m2": 13.7}, "ground_state": {"method": "r²SCAN", "program": "dft", "energy_above_hull_meV_per_atom": 23, "magnetic_order": "none"}, "notes_on_the_results": {"notes": ["The plasma frequency is 5.72 eV along c, 4.05 along a and 3.86 along b, with a root mean square of 4.62. On their own k-mesh, these sums have 0.83 states per eV and atom at the Fermi level.", "The resistivity times λ is 6.21 × 10⁻¹⁶ Ω m² along c, 12.6 along a and 13.7 along b, with a harmonic mean of 9.57."]}, "run_times": {"this_property": ["r²SCAN single point with band energies, 2 runs (6 atoms, 432 k-points): 16 s (bands at 136 k-points) and 20 s (bands at 320 k-points) on 4 vCPUs (AMD EPYC).", "r²SCAN single point with band energies (6 atoms, 432 k-points, bands at 360 k-points): 6 s on 16 vCPUs (AMD EPYC).", "BoltzTraP2, band interpolation and Boltzmann transport, 2 runs (6 atoms, 6 bands): 5 s (136 irreducible k-points) and 5 s (360 irreducible k-points) on 4 vCPUs (Intel Xeon).", "Together these used 4.7 vCPU-minutes."]}}